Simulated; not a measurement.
{"formula": "Li4NiOsO6", "space_group": "C2", "property": "effective masses", "method": {"name": "r²SCAN+U without spin–orbit coupling or phonons, as the bare bands' conductivity masses, averaged over each edge's carriers at 300 K", "program": "The DFT code and BoltzTraP2 26.3.1", "known_error": "Our tests don't cover masses that fail their checks, or that are from a gap under 0.1 eV."}, "notes": ["These masses can depend strongly on the U, and with the same U two codes differed by a quarter in one of our tests. Real carriers in such a crystal may hop as small polarons, which are left out.", "The remaining notes are on the crystal's structure and ground state.", "The magnetic orders were compared without spin–orbit coupling, which is strong on Os, and can change which is lowest.", "r²SCAN+U can choose the wrong magnetic order, or give one to a crystal that really has none."], "caution": "Some of these results are doubtful; see the notes after them.", "structure": {"cell": {"a": 5.071, "b": 8.829, "c": 5.033, "beta": 109.72}, "sites": [["Li", "2a", 0, 0, 0], ["Li", "2a", 0, 0.3175, 0], ["Li", "2a", 0, 0.6764, 0], ["Li", "2b", 0, 0.1672, 0.5], ["Ni", "2b", 0, 0.8291, 0.5], ["Os", "2b", 0, 0.497, 0.5], ["O", "4c", 0.2296, 0.6562, 0.7354], ["O", "4c", 0.2348, 0.4936, 0.2751], ["O", "4c", 0.2393, 0.3422, 0.7384]], "relaxed_in": "r²SCAN+U (U = 2.4 eV on Ni)", "starting_structure": "a calculated one from the Open Quantum Materials Database"}, "values": {"electron_mass_mₑ": null, "hole_mass_mₑ": null}, "ground_state": {"method": "r²SCAN+U", "program": "dft", "energy_above_hull_meV_per_atom": 4, "magnetic_order": "antiferromagnetic"}, "notes_on_the_results": {"notes": ["Carrier masses, by BoltzTraP2 on the DFT code's bands in r²SCAN+U without spin–orbit coupling, whose gap is 0.05 eV. They are averaged over the carriers in all of a band edge's valleys at 300 K, with one relaxation time. The figures in these notes are only a guide, and aren't given as values.", "Electrons: 1.75 mₑ at 7° from [101], 5.44 at 8° from [10−1] and 27.9 along b, with a harmonic mean of 3.79. Their density-of-states mass, with all bands and valleys, is 8.87 mₑ. At the edge's own wavevector, the next band of its spin lies 1.08 eV higher. Among the states within 0.1 eV of the edge, that vertical distance falls to about 0.91 eV.", "Holes: 0.90 mₑ at 9° from [10−1], 5.67 along b and 11.0 at 10° from [101], with a harmonic mean of 2.17. Their density-of-states mass, with all bands and valleys, is 6.78 mₑ. At the edge's own wavevector, the next band of its spin lies 0.39 eV lower. Among the states within 0.1 eV of the edge, that vertical distance falls to about 0.08 eV.", "The magnetic cell is twice as large as the crystal's primitive cell. That folds the bands, so the next band can be the same one, brought from another wavevector.", "With a gap under 0.1 eV the masses are unsure, since a slight error in the levels could close it, or change a light mass greatly.", "The remaining notes are on the crystal's structure and ground state.", "The crystal has moments on Os, which has no U, and in our tests on such compounds so narrow a gap in r²SCAN+U was typically a seventh of HSE06's."]}, "run_times": {"this_property": ["r²SCAN+U single point with band energies, 6 runs (24 atoms, 500 k-points, spin-polarised): from 25 s (bands at 2 k-points) to 2.4 min (bands at 320 k-points) on 16 vCPUs, summing to 8.7 min.", "BoltzTraP2, band interpolation and Boltzmann transport (24 atoms, 6 bands, 590 irreducible k-points): 8 s on 4 vCPUs (AMD EPYC).", "Together these used 2.3 vCPU-hours."]}}